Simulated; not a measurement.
{"series": "CH3OH* + F* → CH3O* + HF* on Mo(110)", "what_changes": "the layer that covers the face", "about": "These values are gathered from the members' own records, and the series may have further members that aren't given here. A pair of members is compared in the methods that have both. The methods disagree on it if two put it in opposite orders, each by more than any stated margin, and it's otherwise too close to tell if one is within that margin. Signs are counted likewise. A percentage is null where the mean size is within the margin. Agreement between methods doesn't show that they're right.", "quantities": [{"quantity": "the top above the reactants, in eV", "methods_and_checks": ["Plane-wave PAW DFT. rev-vdW-DF2 made the structures and vibrations, from starts that learned potentials proposed, and r²SCAN+rVV10, optB88-vdW and RPBE are single points on those structures. optB88-vdW is close kin to rev-vdW-DF2, so their agreement shows little. RPBE has no dispersion, so it binds large fragments too weakly, to the slab and to each other. A star marks what is adsorbed. Energies are electronic, with no zero-point energy unless they say so. PET-MAD ran with D3 dispersion. A covered cell keeps its whole layer, and no barrier to getting through that is counted. Against 15 barriers of small molecules on Ru, Rh, Ir and NiAl, derived from measurements (three are those of functionals that match molecular beams, one of them RPBE), the mean absolute error was 0.41 eV (46% of the mean size) in rev-vdW-DF2, 0.50 (55%) in r²SCAN+rVV10, 0.35 (39%) in optB88-vdW and 0.16 (18%) in RPBE. On average rev-vdW-DF2 put the 7 from the gas 0.56 eV (77%) too low, the 5 splittings on the surface 0.29 eV (31%) too low and the 3 recombinations 0.28 eV (22%) too high. In rev-vdW-DF2, 29 differences between them of over 0.2 eV (0.87 on average) were 58% off, and 86% had the right sign. So rev-vdW-DF2 missed our pass mark (0.2 eV and 25%, with differences under 50% off and 85% right in sign). RPBE met it. Trends between faces are barely tested. No measured case had a halogen, a precursor or a large ligand, or was on Mo or a silicide. That check is of clean faces. Among spectators only two values were checked, water's binding among O on Ru and CO's barrier to burning among O on Rh (with 0.44 of a layer, against the measured 0.5), and the mean absolute error was 0.18 eV (20% of the mean size) in rev-vdW-DF2, 0.33 (37%) in r²SCAN+rVV10, 0.18 (21%) in optB88-vdW and 0.27 (30%) in RPBE. These are too few for a pass."], "members": [{"member": "none", "rev-vdW-DF2": 0.43, "r²SCAN+rVV10": 0.49, "optB88-vdW": 0.45, "RPBE": 0.52}, {"member": "F*, 8 in the cell, or 7.1 a nm²", "note": "Its own record lists doubts. ", "rev-vdW-DF2": 0.49, "r²SCAN+rVV10": 0.59, "optB88-vdW": 0.49, "RPBE": 0.32}, {"member": "F*, 12 in the cell, or 10.7 a nm²", "note": "Its own record lists doubts. ", "rev-vdW-DF2": 0.31, "r²SCAN+rVV10": 0.61, "optB88-vdW": 0.33, "RPBE": -0.02}], "agreement": {"margin": 0.05, "all methods but RPBE": {"on_each_member's_sign": {"agree": 3, "disagree": 0}, "on_each_pair's_order": {"agree": 0, "disagree": 1, "too_close_to_tell": 2}}, "all methods": {"on_each_member's_sign": {"agree": 2, "disagree": 0, "too_close_to_tell": 1}, "on_each_pair's_order": {"agree": 0, "disagree": 2, "too_close_to_tell": 1}}, "r²SCAN+rVV10 against rev-vdW-DF2": {"on_each_member's_sign": {"agree": 3, "disagree": 0}, "on_each_pair's_order": {"agree": 1, "disagree": 1, "too_close_to_tell": 1}, "mean_difference": 0.153, "mean_absolute_difference_as_percent_of_the_mean_size": 37.4, "mean_absolute_difference_in_changes_between_members_as_percent_of_their_mean_size": 133.3}, "optB88-vdW against rev-vdW-DF2": {"on_each_member's_sign": {"agree": 3, "disagree": 0}, "on_each_pair's_order": {"agree": 2, "disagree": 0, "too_close_to_tell": 1}, "mean_difference": 0.0133, "mean_absolute_difference_as_percent_of_the_mean_size": 3.3, "mean_absolute_difference_in_changes_between_members_as_percent_of_their_mean_size": 11.1}, "RPBE against rev-vdW-DF2": {"on_each_member's_sign": {"agree": 2, "disagree": 0, "too_close_to_tell": 1}, "on_each_pair's_order": {"agree": 2, "disagree": 1}, "mean_difference": -0.137, "mean_absolute_difference_as_percent_of_the_mean_size": 48.0, "mean_absolute_difference_in_changes_between_members_as_percent_of_their_mean_size": 233.3}}}]}